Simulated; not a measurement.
{"formula": "Ni4Pd5Cu", "space_group": "P4/mmm", "property": "optical response and colour of a metal", "method": {"name": "r²SCAN", "program": "dft", "known_error": "In our tests on 21 metals, its reflectance near 633 nm missed the measured one by 4 percentage points in the median, but by 19 to 28 in copper, TiN and AuAl₂, and in an earlier test by 38 in VN."}, "notes": ["The spectrum is that of independent particles, without local fields or spin–orbit coupling. The free electrons' damping isn't calculated, but taken as 0.1 eV. The transitions between bands are smeared by 0.1 eV, and their lifetimes, which would smooth peaks and dips, are left out.", "A reflectance is a flat surface's at normal incidence, and the colour is that of its mirror reflection in daylight. They and ε are means over polarisations. The film is free-standing and has that mean ε, and the sunlight is AM1.5G. The sphere is far smaller than the wavelength, and a value for a range is a mean over photon energy.", "These are the figures of the magnetic order that is given, and can change much with that order. The plasma energy and colour can be far off if the moments are false.", "The lowest plasmon is taken as the first energy at which ε₁ rises through zero with an ε₂ under 2, or under 5 if that zero is sharp.", "The remaining notes are on the crystal's structure and ground state.", "r²SCAN can give a metal moments that are too large, or that the real one lacks, and can choose the wrong order."], "caution": "The crystal's structure or ground state is in some doubt; see the notes after the results.", "structure": {"cell": {"a": 2.705, "c": 17.765}, "sites": [["Ni", "2g", 0, 0, 0.0995], ["Ni", "2g", 0, 0, 0.2993], ["Pd", "1c", 0.5, 0.5, 0], ["Pd", "2h", 0.5, 0.5, 0.1997], ["Pd", "2h", 0.5, 0.5, 0.398], ["Cu", "1b", 0, 0, 0.5]], "relaxed_in": "r²SCAN", "starting_structure": "a calculated one from the Alexandria database"}, "values": {"unscreened_plasma_energy_of_free_electrons_eV": 6.24, "least_unscreened_plasma_energy_over_polarisations_eV": 5.68, "polarisation_of_plasmon_and_onset": "across c", "lowest_plasmon_eV": null, "interband_onset_eV": null, "reflectance_percent": {"450 nm": 62, "550 nm": 67, "633 nm": 72, "650 nm": 72}, "permittivity_at_633_nm": {"ε1": -15, "ε2": 18}, "interband_ε2": {"0.5 eV": 76, "0.75 eV": 42, "1 eV": 35, "1.25 eV": 34, "1.5 eV": 29, "2 eV": 17, "3 eV": 10, "5 eV": 4.9}, "plasmonic_quality_−ε1/ε2_at_633_nm": 0.85, "colour_CIELAB": {"L*": 86, "a*": 1, "b*": 5, "C*": 5}, "sunlight_absorbed_by_an_opaque_piece_percent": 27, "daylight_through_a_10_nm_film_percent": 25, "width_of_hyperbolic_range_eV": 0.0, "absorption_of_a_small_sphere_in_water_um2_per_um3": {"400 to 700 nm": 17, "700 to 1350 nm": 3.3}, "mean_interband_ε2_from_800_to_2500_nm": 39}, "ground_state": {"method": "r²SCAN", "program": "dft", "energy_above_hull_meV_per_atom": 45, "magnetic_order": "ferromagnetic", "kind_of_order_is_decided_in_this_method": false}, "notes_on_the_results": {"notes": ["The free electrons' plasma energy is 6.24 eV (6.5 across c and 5.7 along c). The plasmon is given for light polarised across c, where the crystal conducts best. That polarisation's ε₁ first rises through zero at 7.89 eV, but with an ε₂ of 2.2 that is too damped to count as a plasmon. With such a loss a zero counts only if its width is under a fifth of its energy, and this one's width is 5.11 eV. That polarisation has no plasmon up to 24 eV.", "For light polarised across c, the ε₂ of the transitions between bands is already over 1 at 0.3 eV, the lowest energy that is looked at, so no onset is given.", "At 633 nm, depending on the polarisation, it reflects 73% across c and 69% along c, a contrast of 4 points.", "The absorption of a small sphere of it in water has no strong, clear peak between 0.5 and 5 eV, but rises to 100 μm² per μm³ by 5 eV. The sphere's plasmon needs ε₁ near −3.5 and a small ε₂.", "From 7.70 eV to 7.89 eV, ε₁ is negative for one polarisation and positive for another. But to count as hyperbolic it has to be larger in size than ε₂ in both, and no such range is 0.05 eV wide. Within that stretch it comes nearest at 7.77 eV, where ε is −0.08 + 2.3i across c and 0.08 + 2.1i along c.", "The remaining notes are on the crystal's structure and ground state.", "The crystal's relaxation moved far from the starting structure.", "The magnetic order is undecided, since the lowest states are too close to rank with confidence."]}, "run_times": {"this_property": ["r²SCAN single point with independent-particle optics (10 atoms, 676 k-points, 338-point k-mesh for the optics, 184 bands, k·p interpolation between the k-points, spin-polarised): 7.8 min on 4 vCPUs (Intel Xeon)."]}}